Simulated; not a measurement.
{"formula": "Li4Al3Ge3O12I", "space_group": "P-43n", "property": "spin–orbit splittings at the band edges", "method": {"name": "r²SCAN with spin–orbit coupling", "program": "dft", "known_error": "In our tests on 11 semiconductors with no atom heavier than tellurium, r²SCAN's split-off energies were typically 5% under the measured ones (in Carrier and Wei, arXiv:cond-mat/0403409), while its gaps are usually too narrow, and its spin splittings have had only one test against measurement (Sakano et al., arXiv:1205.3005)."}, "notes": ["The bands, and so the gap, were made self-consistent with spin–orbit coupling, with no atom moved.", "The remaining notes are on the crystal's structure and ground state.", "The gap in r²SCAN is typically 20 to 30% too narrow, by our tests.", "With spin–orbit coupling a gap in r²SCAN is usually too narrow, so it needn't be nearer the real one than the gap without."], "caution": "The crystal's structure or ground state is in some doubt; see the notes after the results.", "values": {"r²SCAN_gap_without_the_coupling_eV": 3.91, "r²SCAN_gap_with_the_coupling_eV": 3.67, "valence_top_at": "Γ", "conduction_bottom_at": "Γ", "valence_spin_splitting_meV": 0, "conduction_spin_splitting_meV": 0, "conduction_spin_splitting_coefficient_α_eV_Å": "under 0.05"}, "structure": {"cell": {"a": 8.725}, "sites": [["Li", "8e", 0.1897, 0.1897, 0.1897], ["Al", "6c", 0.25, 0.5, 0], ["Ge", "6d", 0.25, 0, 0.5], ["O", "24i", 0.0926, 0.3602, 0.6404], ["I", "2a", 0, 0, 0]], "relaxed_in": "r²SCAN", "starting_structure": "a calculated one from the Materials Project"}, "ground_state": {"method": "r²SCAN", "program": "dft", "energy_above_hull_meV_per_atom": 0, "magnetic_order": "none"}, "notes_on_the_results": {"notes": ["Without the coupling, neither edge is a threefold level that lies clear of the other bands, so no split-off energy is given.", "Spins at the valence edge: the band's two branches lie within 1 meV of each other. At Γ the level is fourfold, or nearly, so no one linear coefficient describes it.", "Spins at the conduction edge: the band's two branches lie within 1 meV of each other. Near Γ they have no splitting that is linear in k, or one with a coefficient under 0.05 eV Å.", "The remaining notes are on the crystal's structure and ground state.", "The competing phase LiI in space group P6_3mc has its ions in tetrahedra, and isn't the usual form, which is rock salt.", "The ground state's band edges weren't searched for again with spin–orbit coupling, so its gap with that may be too wide."]}, "run_times": {"this_property": ["r²SCAN+SOC single point with band energies (46 atoms, 3×3×3 k-mesh, with a search for the band edges over many further k-points): 2.1 min on 16 vCPUs (AMD EPYC)."]}}